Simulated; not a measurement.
{"formula": "Mg2Au2Al", "space_group": "P4/mbm", "property": "plasma frequency and Fermi velocity", "method": {"name": "r²SCAN", "program": "The DFT code and BoltzTraP2 26.3.1", "known_error": "In our tests on 28 metals, its plasma frequencies missed the measured ones by 13% in the median and were mostly too high, most of all in the magnets Fe and FeSn, at 1.7 and 2.6 times the measured."}, "notes": ["BoltzTraP2 interpolated the bands from 729 irreducible k-points. The sums over the Fermi surface are at 300 K, without spin–orbit coupling. The plasma frequency is Drude's, unscreened. All electrons are taken to have one mean free path λ, which isn't calculated. Correlations that make electrons heavier are left out."], "values": {"plasma_frequency_eV": 7.11, "rms_fermi_velocity_1e5_m_per_s": 10.7, "resistivity_times_mean_free_path_1e-16_ohm_m2": 11.0, "lowest_plasma_frequency_eV": 6.97, "highest_plasma_frequency_eV": 7.4, "resistivity_times_mean_free_path_along_best_axis_1e-16_ohm_m2": 9.96, "resistivity_times_mean_free_path_along_worst_axis_1e-16_ohm_m2": 11.7}, "structure": {"cell": {"a": 6.92, "c": 3.878}, "sites": [["Mg", "4g", 0.1576, 0.6576, 0], ["Au", "4h", 0.3516, 0.8516, 0.5], ["Al", "2b", 0, 0, 0.5]], "relaxed_in": "r²SCAN", "starting_structure": "a calculated one from the Alexandria database"}, "ground_state": {"method": "r²SCAN", "program": "dft", "energy_above_hull_meV_per_atom": 93, "magnetic_order": "none"}, "notes_on_the_results": {"notes": ["The plasma frequency is 6.97 eV in the ab plane and 7.40 along c, with a root mean square of 7.11. On their own k-mesh, these sums have 0.32 states per eV and atom at the Fermi level.", "The resistivity times λ is 11.7 × 10⁻¹⁶ Ω m² in the ab plane and 9.96 along c, with a harmonic mean of 11.0."]}, "run_times": {"this_property": ["r²SCAN single point with band energies (10 atoms, 224 k-points, bands at 54 k-points): 22 s on 4 vCPUs (Intel Xeon).", "r²SCAN single point with band energies, 6 runs (10 atoms, 224 k-points): from 6 s (bands at 288 k-points) to 31 s (bands at 320 k-points) on 16 vCPUs, summing to 73 s.", "BoltzTraP2, band interpolation and Boltzmann transport, 4 runs (10 atoms, 10 bands): from 18 s (54 irreducible k-points) to 19 s (729 irreducible k-points) on 4 vCPUs, summing to 74 s.", "Together these used 26 vCPU-minutes."]}}